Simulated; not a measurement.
{"formula": "C4H12F2Ga2N2O8P2", "space_group": "P-1", "property": "Seebeck coefficient against doping and temperature", "of": {"carriers": "holes"}, "method": {"name": "Boltzmann equation at a constant relaxation time, on HSE06's bands with spin–orbit coupling, as our own script fitted them to its levels and r²SCAN's", "program": "The DFT code and BoltzTraP2 26.3.1", "known_error": "In our only tests with gaps over 1 eV in r²SCAN, on three oxides and TiCoSb, whose gaps reach 2.2 eV, it fell short of all 14 measured coefficients, typically by a third. Our checks add no k-points between the lines that a note describes, so a value can occasionally be off by several times what they show, above all where many bands cross near an edge, as in a supercell."}, "notes": ["Each mass is that of one parabolic band with as many holes and the same conductivity or Seebeck coefficient.", "While one sign of carrier conducts, the coefficient depends on how the relaxation time changes with energy, and not on its length. The second set of values has scattering in proportion to the density of states, which in doped crystals missed measurements by more, nearly always falling short, and sometimes had the wrong sign.", "Doping only moves the Fermi level in the static crystal's bands, which is crude at 10²¹ per cm³. Phonon drag and polarons are left out, and whether the crystal can be so doped or so heated isn't calculated.", "The remaining notes are on the crystal's structure and ground state.", "The gap in r²SCAN+rVV10 is typically 20 to 30% too narrow, by our tests."], "caution": "Some of these results are doubtful; see the notes after them.", "structure": {"cell": {"a": 5.037, "b": 6.295, "c": 8.88, "alpha": 77.1, "beta": 79.74, "gamma": 89.31}, "sites": [["N", "2i", 0.1438, 0.4997, 0.3458], ["H", "2i", -0.0072, 0.4652, 0.2889], ["H", "2i", 0.07, 0.8358, 0.2949], ["H", "2i", 0.1974, 0.1664, 0.438], ["H", "2i", 0.2627, 0.7487, 0.4449], ["H", "2i", 0.3235, 0.5154, 0.2656], ["H", "2i", 0.3396, 0.3477, 0.5295], ["Ga", "2i", 0.3335, 0.8061, 0.8571], ["C", "2i", 0.0897, 0.7087, 0.3972], ["C", "2i", 0.1642, 0.3148, 0.4809], ["P", "2i", 0.2383, 0.2746, 0.9371], ["O", "2i", 0.0712, 0.7531, 0.0378], ["O", "2i", 0.3183, 0.2558, 0.0994], ["O", "2i", 0.3165, 0.5002, 0.8265], ["O", "2i", 0.381, 0.111, 0.8499], ["F", "2i", 0.2653, 0.8763, 0.6593]], "relaxed_in": "r²SCAN+rVV10", "starting_structure": "a measured one from the Crystallography Open Database"}, "values": {"net_doping_per_cm3": [1e+18, 1e+19, 1e+20, 1e+21], "seebeck_coefficient_microvolt_per_K": {"300 K": [769, 571, 372, 175], "600 K": [818, 619, 421, 221], "900 K": [841, 642, 444, 244]}, "seebeck_coefficient_with_scattering_by_density_of_states_microvolt_per_K": {"300 K": [762, 563, 366, 173], "600 K": [820, 622, 423, 225], "900 K": [854, 656, 457, 259]}, "seebeck_coefficient_by_axis_microvolt_per_K": {"best conducting": {"300 K": [765, 567, 368, 168], "600 K": [809, 611, 412, 212], "900 K": [834, 636, 437, 238]}, "second": {"300 K": [793, 594, 398, 213], "600 K": [854, 656, 457, 258], "900 K": [864, 666, 467, 266]}, "third": {"300 K": [null, null, null, null], "600 K": [null, null, null, 271], "900 K": [870, 672, 473, 271]}}, "conductivity_over_relaxation_time_1e18_per_ohm_m_s": {"300 K": [0.0034, 0.034, 0.34, 3.1], "600 K": [0.0025, 0.025, 0.25, 2.4], "900 K": [0.002, 0.02, 0.2, 1.9]}, "conductivity_over_relaxation_time_by_axis_1e18_per_ohm_m_s": {"best conducting": {"300 K": [0.0087, 0.087, 0.86, 8.0], "600 K": [0.0061, 0.061, 0.61, 5.7], "900 K": [0.0048, 0.048, 0.47, 4.5]}, "second": {"300 K": [0.0013, 0.013, 0.13, 1.2], "600 K": [0.0013, 0.013, 0.13, 1.3], "900 K": [0.0012, 0.012, 0.12, 1.2]}, "third": {"300 K": [null, null, null, null], "600 K": [null, null, null, 0.12], "900 K": [0.00011, 0.0011, 0.011, 0.11]}}, "fermi_level_below_the_valence_band_top_eV": {"300 K": [-0.18, -0.12, -0.06, 0.01], "600 K": [-0.41, -0.29, -0.17, -0.04], "900 K": [-0.64, -0.46, -0.28, -0.1]}, "conductivity_mass_in_electron_masses": {"300 K": [8.3, 8.3, 8.4, 9.1], "600 K": [11, 11, 11, 12], "900 K": [14, 14, 14, 15]}, "seebeck_mass_in_electron_masses": {"300 K": [8.5, 8.4, 8.4, 7.7], "600 K": [6.2, 6.2, 6.1, 5.8], "900 K": [4.9, 4.9, 4.9, 4.6]}, "highest_power_factor_over_relaxation_time_1e10_W_per_m_K2_s": {"300 K": 9.5, "600 K": 12, "900 K": 12}, "doping_at_that_power_factor_per_cm3": {"300 K": 9e+20, "600 K": 1e+21, "900 K": 1e+21}, "seebeck_coefficient_at_that_power_factor_microvolt_per_K": {"300 K": 184, "600 K": 221, "900 K": 244}, "gap_of_these_bands_eV": 6.84}, "ground_state": {"method": "r²SCAN+rVV10", "program": "dft", "energy_above_hull_meV_per_atom": 65, "magnetic_order": "none"}, "notes_on_the_results": {"notes": ["The holes are so heavy that they may hop rather than move in bands, which the calculation assumes.", "The bands are r²SCAN's, corrected by a fit to HSE06's own levels at 40 k-points. Near the edges the fit misses a point that is left out of it by about 1 meV, on average.", "The bands have a gap of 6.84 eV, against a gap of 5.59 eV in r²SCAN with spin–orbit coupling.", "Within 0.3 eV of their top, the valence bands have maxima at the zone-boundary point k = (0, 0, 0.5) (one valley), at a point near k = (0.18, 0.4, −0.29) (2 valleys, 0.05 eV lower) and at the zone-boundary point k = (0.5, 0, 0) (one valley, 0.12 eV lower). Here k is in the reciprocal axes of the conventional cell. Valleys with a barrier of under 15 meV between them count as one. Where two bands cross, the interpolation can make the crossing look like a valley.", "The sums count the calculated bands' states within 1.2 eV of the band edges, with BoltzTraP2's limit on the Fermi function's argument (fd._FD_XMAX) set to 60. For the second set, our script finds the mean squared velocity at each energy in bins of 0.005 meV, on up to eight randomly shifted k-meshes.", "BoltzTraP2 interpolated the bands from 706 k-points that symmetry leaves distinct, and misses further points near the edges by about 1 meV. The crystal's lattice planes lie up to 8.5 Å apart, so each k-point near a band edge was put on a line of 16 across the zone, at right angles to those planes. As a check, the sums were repeated with lines of half as many, and with a Fourier series that is smoother from one line to the next, each time with other random shifts. That changes the given tables of Seebeck coefficients and conductivities by 2% or less, with a coefficient's size taken as at least 86 μV/K and at most 500. The values along an axis are null wherever it conducts under 2% as well as the best, since the fit's errors of a few meV can exceed the bands' own dispersion along it.", "The values without an axis are for grains of all orientations side by side. In so low a symmetry the axes are the conductivity's principal ones, which are found anew at each doping and temperature. It can conduct under 5% as well along the third as it does at best, so the coefficient there is of little use.", "The highest power factor is sought among the dopings of 10¹⁷ to 10²¹ per cm³ that give the coefficient the carriers' own sign, and leave the Fermi level within 0.5 eV of the gap. At 600 and 900 K it is still rising at one of those limits."]}, "run_times": {"this_property": ["r²SCAN single point, 2 runs (32 atoms): 8 s (40 k-points) and 14 s (160 k-points) on 16 vCPUs (AMD EPYC).", "r²SCAN single point with band energies, 2 runs (32 atoms, 40 k-points): 9 s (bands at 21 k-points) and 18 s (bands at 100 k-points) on 16 vCPUs (AMD EPYC).", "r²SCAN+SOC single point with band energies, 6 runs (32 atoms, 40 k-points): from 25 s (bands at 10 k-points) to 92 s (bands at 60 k-points) on 16 vCPUs (Intel Xeon), summing to 4.8 min.", "Gaussian-process model of a hybrid's correction to the bands, 3 runs: 1 to 2 s each on 4 vCPUs (Intel Xeon), summing to 4 s.", "HSE06+SOC single point with band energies, 2 runs (32 atoms, 18 k-points, light settings): 2.9 min (bands at 12 k-points) and 3.1 min (bands at 18 k-points) on 16 vCPUs (Intel Xeon).", "r²SCAN+SOC single point with band energies, 5 runs (32 atoms, 40 k-points, bands at 95 k-points): 55 s to 2.4 min each on 16 vCPUs (Intel Xeon), summing to 7.5 min.", "BoltzTraP2, band interpolation and Boltzmann transport, 3 runs (32 atoms, 7 bands): from 18 s (382 irreducible k-points) to 23 s (706 irreducible k-points) on 4 vCPUs (AMD EPYC), summing to 62 s.", "BoltzTraP2, band interpolation and search for valleys (32 atoms, 7 bands, 237 irreducible k-points): 4 s on 4 vCPUs (AMD EPYC).", "Together these used 5.2 vCPU-hours."]}}